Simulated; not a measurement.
{"formula": "RbAcSnS3", "space_group": "P2_1/m", "property": "relaxed structure and formation energy", "method": {"name": "r²SCAN+rVV10", "program": "dft", "known_error": "On compounds with a large volume per atom in our tests, it missed measured formation enthalpies by 0.06 eV per atom and volumes by 1.7% on average."}, "notes": ["A learned potential took the relaxation's first steps, and DFT finished it. No distortion of lower symmetry was looked for, except any that an order of spins or orbitals brings, so the crystal may be unstable against one.", "The values with spin–orbit coupling rest on a further run, with no atom moved. All the others leave it out.", "The hull is built from a list of measured and predicted phases of these elements, in the same method. Most of those were relaxed by a learned potential and then loosely by DFT, which in a few left the potential's cell as it was.", "A label such as S1 counts that element's sites, in the structure's order.", "The formation energy is relative to bcc Rb, fcc Ac, grey Sn and orthorhombic S₈.", "Our list of phases has no other structure of this formula, so none was compared.", "Actinium has no stable isotope, so this crystal is radioactive.", "The gap in r²SCAN+rVV10 is typically 20 to 30% too narrow, by our tests."], "values": {"formation_energy_eV_per_atom": -1.565, "energy_above_hull_meV_per_atom": 65, "cohesive_energy_eV_per_atom": 4.46, "band_gap_eV": 1.36, "gap_is_direct": false, "least_direct_gap_eV": 1.45, "density_g_per_cm3": 4.34, "volume_Å3_per_atom": 33.63, "magnetic_order": "none", "formation_energy_with_spin_orbit_eV_per_atom": -1.56, "band_gap_with_spin_orbit_eV": 1.34, "least_direct_gap_with_spin_orbit_eV": 1.44, "dimensions_of_bonding": 3, "is_polar": false, "nearest_neighbours_Å": {"Sn–S": 2.52, "Ac–S": 2.94, "Rb–S": 3.37}, "neighbours": {"Rb": "7 S (5 at 3.37 to 3.46 and 2 at 4.11 Å) and 1 Sn at 3.63 Å", "Ac": "6 S at 2.94 to 3.02 Å [AcS₆ octahedron, angles 81 to 109°]", "Sn": "3 S (1 at 2.52 and 2 at 2.66 Å) [SnS₃ trigonal pyramid]", "S1": "1 Sn at 2.52 Å, 2 Ac at 3.02 Å and 2 Rb at 3.46 Å", "S2": "3 Ac (1 at 2.94 and 2 at 2.95 Å) and 2 Rb at 3.37 Å", "S3": "2 Sn at 2.66 Å (105° apart), 1 Ac at 3.01 Å and 3 Rb (1 at 3.40 and 2 at 4.11 Å)"}, "shortest_distances_of_other_pairs_Å": {"Sn–Sn": 3.28, "Ac–Sn": 3.97}, "lowest_mixture_of_other_formulas": [{"formula": "RbAcS2", "space_group": "R-3m", "share_of_atoms": 0.667, "formation_energy_eV_per_atom": -2.184, "structure_is_by_analogy": true}, {"formula": "SnS", "space_group": "Pnma", "share_of_atoms": 0.333, "formation_energy_eV_per_atom": -0.522, "structure_is_from": "the Materials Project"}], "energy_above_that_mixture_meV_per_atom": 65}, "structure": {"cell": {"a": 8.462, "b": 4.241, "c": 11.584, "beta": 103.88}, "sites": [["Rb", "2e", 0.2543, 0.25, 0.2817], ["Ac", "2e", 0.6661, 0.25, 0.1459], ["Sn", "2e", 0.1415, 0.25, 0.565], ["S", "2e", 0.079, 0.25, 0.7667], ["S", "2e", 0.5832, 0.25, 0.8842], ["S", "2e", 0.6622, 0.25, 0.4053]], "relaxed_in": "r²SCAN+rVV10", "before_relaxation": {"source": "a calculated one from the Alexandria database", "space_group": "P2_1/m", "cell": {"a": 8.554, "b": 4.29, "c": 12.03, "beta": 104.88}, "sites": [["Rb", "2e", 0.245, 0.25, 0.2688], ["Ac", "2e", 0.6609, 0.25, 0.145], ["Sn", "2e", 0.1479, 0.25, 0.5712], ["S", "2e", 0.0866, 0.25, 0.7683], ["S", "2e", 0.5858, 0.25, 0.8909], ["S", "2e", 0.6569, 0.25, 0.394]]}}, "notes_on_the_results": {"notes": ["Through its 6 S, Ac shares edges with 4 Ac and 2 Sn. Through its 3 S, Sn shares edges with 2 Ac, and corners with 2 Sn (Sn–S–Sn 105°). That count leaves out Rb.", "The crystal's strongest bonds, judged by their lengths, formed layers before its relaxation, and now form a three-dimensional network. A bond that joins them, Rb–Sn, has shortened from 3.93 to 3.63 Å.", "No moments survive from a start with parallel spins.", "The band gap is indirect, from a point near k = (0.09, 0.13, −0.04) to Γ. At their nearest, the two edges' k-points lie 0.20 Å⁻¹ apart. The least direct gap lies at Γ. Here k is in the reciprocal axes of the conventional cell."]}, "run_times": {"relaxation_and_ground_state": ["The learned potential PET-MAD, first guess at the structure, which DFT may not use (12 atoms): 12 s on 4 vCPUs (AMD EPYC).", "r²SCAN+rVV10 single point, 2 runs (12 atoms): 47 s (18 k-points) and 1.9 min (24 k-points, spin-polarised) on 4 vCPUs (Intel Xeon).", "r²SCAN+rVV10 single point (12 atoms, 100 k-points): 31 s on 16 vCPUs (Intel Xeon).", "r²SCAN+rVV10 relaxation (12 atoms, 24 k-points, 9 steps): 92 s on 16 vCPUs (Intel Xeon).", "r²SCAN+rVV10 single point with band energies, 2 runs (12 atoms, 24 k-points): 18 s (bands at 35 k-points) and 28 s (bands at 72 k-points) on 16 vCPUs (Intel Xeon).", "r²SCAN+rVV10 single point with band energies (12 atoms, 24 k-points, bands at 15 k-points): 70 s on 4 vCPUs (Intel Xeon).", "r²SCAN+rVV10+SOC single point with band energies (12 atoms, 18 k-points, bands at 14 k-points): 75 s on 16 vCPUs (Intel Xeon).", "Together these used 81 vCPU-minutes."]}}